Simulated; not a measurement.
{"formula": "ZrTaV2Ge2", "space_group": "P4mm", "property": "optical response and colour of a metal", "method": {"name": "r²SCAN", "program": "dft", "known_error": "In our tests on 21 metals, its reflectance near 633 nm missed the measured one by 4 percentage points in the median, but by 19 to 28 in copper, TiN and AuAl₂, and in an earlier test by 38 in VN."}, "notes": ["The spectrum is that of independent particles, without local fields or spin–orbit coupling. The free electrons' damping isn't calculated, but taken as 0.1 eV. The transitions between bands are smeared by 0.1 eV, and their lifetimes, which would smooth peaks and dips, are left out.", "A reflectance is a flat surface's at normal incidence, and the colour is that of its mirror reflection in daylight. They and ε are means over polarisations. The film is free-standing and has that mean ε, and the sunlight is AM1.5G. The sphere is far smaller than the wavelength, and a value for a range is a mean over photon energy.", "These are the figures of the magnetic order that is given, and can change much with that order. The plasma energy and colour can be far off if the moments are false.", "The lowest plasmon is taken as the first energy at which ε₁ rises through zero with an ε₂ under 2, or under 5 if that zero is sharp. The strongest peak of energy loss can lie far higher. Over 8 eV ε₁ often grazes zero, so the plasmon can be many eV wide, and another zero could have counted. Its energy hasn't been tested against measurement."], "caution": "The crystal's structure or ground state is in some doubt; see the notes after the results.", "values": {"unscreened_plasma_energy_of_free_electrons_eV": 3.29, "least_unscreened_plasma_energy_over_polarisations_eV": 2.7, "polarisation_of_plasmon_and_onset": "across c", "lowest_plasmon_eV": 19.14, "interband_onset_eV": null, "reflectance_percent": {"450 nm": 52, "550 nm": 54, "633 nm": 55, "650 nm": 55}, "permittivity_at_633_nm": {"ε1": 2.8, "ε2": 24}, "interband_ε2": {"0.5 eV": 56, "0.75 eV": 54, "1 eV": 34, "1.25 eV": 31, "1.5 eV": 27, "2 eV": 24, "3 eV": 17, "5 eV": 8.8}, "colour_CIELAB": {"L*": 78, "a*": 1, "b*": 2, "C*": 2}, "sunlight_absorbed_by_an_opaque_piece_percent": 43, "daylight_through_a_10_nm_film_percent": 21, "width_of_hyperbolic_range_eV": 0.0, "absorption_of_a_small_sphere_in_water_um2_per_um3": {"400 to 700 nm": 13, "700 to 1350 nm": 4.6}, "mean_interband_ε2_from_800_to_2500_nm": 40}, "structure": {"cell": {"a": 3.648, "c": 7.218}, "sites": [["Zr", "1a", 0, 0, 0], ["Ta", "1b", 0.5, 0.5, 0.2734], ["V", "2c", 0.5, 0, 0.6308], ["Ge", "1a", 0, 0, 0.379], ["Ge", "1b", 0.5, 0.5, 0.8854]], "relaxed_in": "r²SCAN", "starting_structure": "a calculated one from the Open Quantum Materials Database"}, "ground_state": {"method": "r²SCAN", "program": "dft", "energy_above_hull_meV_per_atom": 23, "magnetic_order": "antiferromagnetic"}, "notes_on_the_results": {"notes": ["The free electrons' plasma energy is 3.29 eV (3.5 across c and 2.7 along c). The plasmon is given for light polarised across c, where the crystal conducts best. That polarisation's ε₁ first rises through zero at 0.44 eV, but with an ε₂ of 58 that is too damped to count as a plasmon. The lowest zero that is sharp, or has little loss, is the plasmon at 19.14 eV.", "Up to 8 eV, the mean ε₂ of the transitions between bands has a local peak of 60 at 0.6 eV. For light polarised across c, the ε₂ of the transitions between bands is already over 1 at 0.3 eV, the lowest energy that is looked at, so no onset is given. A clear window, in which it stays under 1 just above the plasmon, is looked for only where the plasmon lies under 5 eV.", "At 633 nm, by axis, ε is 6.4 + 23i across c and −4.5 + 27i along c. Depending on the polarisation, it reflects 52% across c and 61% along c, a contrast of 9 points.", "The absorption of a small sphere of it in water has no strong, clear peak between 0.5 and 5 eV, but rises to 48 μm² per μm³ by 5 eV. The sphere's plasmon needs ε₁ near −3.5 and a small ε₂.", "From 1.73 eV to 2.89 eV, ε₁ is negative for one polarisation and positive for another, and that is the widest of several such stretches. But to count as hyperbolic it has to be larger in size than ε₂ in both, and no such range is 0.05 eV wide. Within that stretch it comes nearest at 2.08 eV, where ε is 5.4 + 23i across c and −5.6 + 23i along c.", "The remaining notes are on the crystal's structure and ground state.", "Only some starts reach its moments, and DFT often gives such a metal moments that the real one lacks, so this one's may not be real."]}, "run_times": {"this_property": ["r²SCAN single point with independent-particle optics (6 atoms, 968 k-points, 484-point k-mesh for the optics, 90 bands, k·p interpolation between the k-points, spin-polarised): 3.0 min on 4 vCPUs (AMD EPYC)."]}}